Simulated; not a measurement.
{"fragment": "CH3NC(CH3)NCH2", "formula": "C4H8N2", "covered_by": "SiCl*, 8 in the cell, or 6.8 a nm²", "face": "CoSi(100)", "about": "Part of a network of reactions for the thermal atomic layer deposition of CoSi on itself. The slab was cut from the crystal at rev-vdW-DF2's lattice (a = 4.419 Å), and is 7.5 Å thick, with its lowest 50% of atoms held and Co and Si outermost. In rev-vdW-DF2 it had the lowest surface energy, by only 1 to 3%, of 29 endings of 6 low-index faces that aren't polar, each in its smallest cell, at chemical potentials midway between those of the film's equilibria with its two neighbouring solids. In rev-vdW-DF2's tests of this slab with Cl, CO and an adatom, a finer k-mesh than the energies' moved an energy of adsorption by up to 0.008 eV (0.5%), a wider cell (where the site was the same) by 0.005 eV (0.3%), and more held layers by 0.01 eV (0.7%), where the percentages are of those energies' mean size. The clean slab has no moment in rev-vdW-DF2, but r²SCAN+rVV10 has a magnetic state that is 20 meV an atom lower, which isn't used.", "method": "Plane-wave PAW DFT in our DFT code. rev-vdW-DF2 made the structures and vibrations, from starts that learned potentials proposed, and r²SCAN+rVV10, optB88-vdW and RPBE are single points on those structures. optB88-vdW is close kin to rev-vdW-DF2, so their agreement shows little. RPBE has no dispersion, so it binds large fragments too weakly, to the slab and to each other. A star marks what is adsorbed. Energies are electronic, with no zero-point energy unless they say so. PET-MAD ran with D3 dispersion. The slab is Co48Si48, with its lowest 48 atoms held, in a cell of 1.17 nm² by 25 Å, with a dipole correction. Its k-mesh is 2×2 shifted for structures and 3×3 for energies, which are extrapolated from a Gaussian smearing of 0.2 eV. Each energy had a search for lower electronic states. rev-vdW-DF2's also tested for a magnet, and the other methods have spin only where it found one. In a bond or a structure the slab's atoms are marked (s) and the layer's (l), and z is from the slab's highest atom under the layer alone. Atoms count as bonded within 1.22 times the sum of their covalent radii plus 0.1 Å, and hollows of different stacking aren't told apart. Wavenumbers are with the slab held still, so by the reduced mass the stretch of a bond to one of its atoms is too low, by up to about half where that atom is much the lighter. The layer is held still too, so the stretch of a heavy atom's bond to one of its light atoms can be several times too low. The layer's copies are spectators, and whatever the equation names is added to them. Every structure has that same count, which stay whole on the slab but are arranged anew, and its energy is taken against the layer alone, as its own search arranged it, which needn't be the lowest way. What is added can squeeze the spectators into the rest of a small cell, which can cost more than on a wide face at this coverage. Only a metal atom that is added, bare or in a complex, may bond to spectators, and not if one of its ligands is their like. Any other bond to one counts as another species, and so as another step. Whether such a layer would form, or last at a process's temperature, isn't tested here.", "the_layer_alone_in_rev-vdW-DF2": {"copies_by_their_bonds": {"Si to 2 Co and 3 Si": 2, "Si to 1 Co and 2 Si": 1, "Si to 1 Co": 1, "Cl to 1 Co; Si to 2 Co and 3 Si": 1, "Si to 2 Co and 2 Si": 1, "Si to 3 Co and 2 Si": 1, "Si to 1 Co and 1 Si": 1}, "contacts_of_bonding_length_between_copies": {"Si–Si": 6}}, "known_errors": ["Against 9 binding energies of H, O and small molecules on Ru, Rh and Ir, derived from measurements, the mean absolute error was 0.33 eV (29% of the mean size) in rev-vdW-DF2, 0.49 (43%) in r²SCAN+rVV10, 0.33 (29%) in optB88-vdW and 0.29 (25%) in RPBE. In rev-vdW-DF2, all of them were too strong. RPBE's error is mostly that of NH₃ and two alkanes, which it binds too weakly or not at all. In rev-vdW-DF2, 7 differences between them of over 0.2 eV (0.61 on average) were 25% off, and 100% had the right sign. So rev-vdW-DF2 missed our pass mark (0.2 eV and 25%, with differences under 50% off and 85% right in sign). Trends between faces are barely tested. No measured case had a halogen, a precursor or a large ligand, or was on Mo or a compound.", "That check is of clean faces. Among spectators only two values were checked, water's binding among O on Ru and CO's barrier to burning among O on Rh (with 0.44 of a layer, against the measured 0.5), and the mean absolute error was 0.18 eV (20% of the mean size) in rev-vdW-DF2, 0.33 (37%) in r²SCAN+rVV10, 0.18 (21%) in optB88-vdW and 0.27 (30%) in RPBE. These are too few for a pass.", "A lower arrangement may exist. A fragment that is no step's reactant has seldom had such a start.", "Of 161 random states and tops on covered faces, a search twice as long from another seed found one lower by over 0.1 eV for 29 (18%), by 1.12 eV at most, and only a higher one for 25. It found one for 1 of the 2 that had none.", "In 14 random cases with no spin in the narrower cells, VASP's r²SCAN+rVV10 gave the saddles' heights over their two ends within 0.008 eV of this program's on average (1.0% of their mean size), and 0.04 eV at worst."], "search": "The learned potential PET-MAD relaxed 68 starts, and then 32 changes to the lowest. Some were set aside, as a spectator broke up (26 starts); it bonded to a spectator (1 start). Another learned potential relaxed the lowest again. DFT relaxed 5 of the proposed structures.", "reaction": "CH3NC(CH3)NCH2(g) → CH3NC(CH3)NCH2*", "its_energy_eV": {"covered": {"rev-vdW-DF2": -1.9, "r²SCAN+rVV10": -2.17, "optB88-vdW": -2.0, "RPBE": 0.5, "range": "2.67 eV, 163% of their mean size (0.27 eV without RPBE)", "signs": "differ, but only by RPBE's"}, "clean": {"rev-vdW-DF2": -3.12, "r²SCAN+rVV10": -3.41, "optB88-vdW": -3.13, "RPBE": -1.82}}, "rise_from_the_clean_face_eV": {"rev-vdW-DF2": 1.22, "r²SCAN+rVV10": 1.24, "optB88-vdW": 1.13, "RPBE": 2.32, "range": "1.19 eV, 81% of their mean size (0.11 eV without RPBE)", "signs": "agree"}, "in_rev-vdW-DF2": {"bonded": "C to 1 Si; N to 1 Co; N to 1 Si", "bonded_on_the_clean_face": "C to 1 Co; N to 1 Si; N to 1 Co", "bonds_to_the_slab_Å": {"C1–Si(s)": [1.95], "N4–Co(s)": [1.95], "N10–Si(s)": [1.85]}, "own_bonds_Å": {"C1–N4": 1.47, "N4–C5": 1.33, "C5–C6": 1.49, "C5–N10": 1.35, "N10–C11": 1.45}, "bader_charge_e": -1.17, "bader_charges_e": {"C1": -0.3, "N4": -1.14, "C5": 1.02, "C6": 0.02, "N10": -1.41, "C11": 0.33}, "work_function_eV": {"the_layer_alone": 5.58, "with_it": 5.07}, "to_the_nearest_spectators_Å": ["H14–Si(l) 2.27", "H7–Cl(l) 2.77", "N4–Si(l) 2.94"], "structure_Å": "C1 0.00 0.00 1.71; H2 0.01 0.65 2.59; H3 -0.84 -0.71 1.80; N4 1.28 -0.70 1.49; C5 1.72 -1.67 2.27; C6 1.23 -1.81 3.68; H7 1.14 -2.86 4.00; H8 0.26 -1.32 3.82; H9 1.97 -1.31 4.33; N10 2.69 -2.47 1.79; C11 3.25 -3.50 2.65; H12 4.05 -4.04 2.12; H13 3.69 -3.08 3.57; H14 2.48 -4.23 2.97; Si(s) -0.11 0.97 0.03; Co(s) 2.26 -0.02 -0.05; Si(s) 3.23 -2.25 0.03; Si(l) 1.29 -5.80 1.83; Cl(l) -1.39 -3.95 3.76; Si(l) 2.29 2.05 1.22"}, "doubts": ["Some of these results are doubtful; see the notes after them."], "notes_on_the_results": {"doubts": ["In rev-vdW-DF2 1 of 5 starts of CH3NC(CH3)NCH2* didn't stay as they were. The lowest of those bonded to a spectator, or changed or pushed off one, 0.12 eV below the given state, which may be short-lived."]}, "run_times": ["a search for a fragment's layers with the learned potential PET-MAD (132 atoms): 4,840 s on 16 vCPUs (AMD EPYC).", "anneals by molecular dynamics, and relaxations with a learned potential, and not DFT (112 atoms): 117 s on one shared H100.", "relaxations with a learned potential, and not DFT, 2 runs (112 to 126 atoms): 2 s each on one shared H100.", "rev-vdW-DF2 relaxation of a slab in our DFT code, 10 runs (112 to 126 atoms): 142 to 420 s each on 16 vCPUs (AMD EPYC, Intel Xeon).", "rev-vdW-DF2 single point on a slab in our DFT code, with a search for lower electronic states, 4 runs (112 to 126 atoms): 31 to 620 s each on 16 vCPUs (AMD EPYC).", "a search for a fragment's poses with the learned potential PET-MAD (110 atoms): 1,658 s on 16 vCPUs (Intel Xeon).", "a search for a fragment's poses among spectators with the learned potential PET-MAD (126 atoms): 1,171 s on 16 vCPUs (Intel Xeon).", "r²SCAN+rVV10 single point on a slab in our DFT code, with a search for lower electronic states, 2 runs (112 to 126 atoms): 289 to 463 s each on 16 vCPUs (AMD EPYC, Intel Xeon).", "optB88-vdW single point on a slab in our DFT code, with a search for lower electronic states, 2 runs (112 to 126 atoms): 92 to 102 s each on 16 vCPUs (AMD EPYC).", "RPBE single point on a slab in our DFT code, with a search for lower electronic states, 2 runs (112 to 126 atoms): 41 to 74 s each on 16 vCPUs (AMD EPYC).", "rev-vdW-DF2 force constants of an adsorbate by finite differences in our DFT code, 3 runs (126 atoms): 911 to 1,229 s each on 16 vCPUs (AMD EPYC, Intel Xeon)."]}